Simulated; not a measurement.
{"formula": "La2Rh4Ge3Bi", "space_group": "P-4m2", "property": "electric field gradients and quadrupole couplings", "method": {"name": "r²SCAN", "program": "dft", "known_error": "In our tests on 74 crystals, 83 quadrupole couplings of various elements lay typically 10% from the measured ones, and within 25% four times in five, though small ones can be far off."}, "notes": ["The gradients are for atoms at rest. Vzz is the tensor's principal value of largest size. A coupling is the size of eQVzz/h, for the isotope's tabulated quadrupole moment Q (Stone, IAEA, INDC(NDS)-0833, 2021, and for Bi arXiv:2503.19488). A site's number counts its element's sites in the structure's order. The gradients are calculated with harder PAW data than usual, which can change the gradients at elements other than Bi by about a tenth.", "Spin–orbit coupling is left out, which can move the gradients at and beside Bi. In our tests it moved some heavy elements' by next to nothing, and Bi's in Bi₂Se₃ by over half."], "caution": "Some of these results are doubtful; see the notes after them.", "structure": {"cell": {"a": 4.336, "c": 10.515}, "sites": [["La", "2g", 0, 0.5, 0.2434], ["Rh", "1a", 0, 0, 0], ["Rh", "1b", 0.5, 0.5, 0], ["Rh", "2g", 0, 0.5, 0.6487], ["Ge", "1c", 0.5, 0.5, 0.5], ["Ge", "2g", 0, 0.5, 0.8802], ["Bi", "1d", 0, 0, 0.5]], "relaxed_in": "r²SCAN", "starting_structure": "a calculated one from the Alexandria database"}, "values": {"sites": {"La": {"Vzz_1e21_V_per_m2": 6.55, "asymmetry": 0.24, "isotope": "139La", "quadrupole_coupling_size_MHz": 32.6, "highest_NQR_line_MHz": 6.95}, "Rh1": {"Vzz_1e21_V_per_m2": 1.84, "asymmetry": 0.0}, "Rh2": {"Vzz_1e21_V_per_m2": 1.85, "asymmetry": 0.0}, "Rh3": {"Vzz_1e21_V_per_m2": -3.97, "asymmetry": 0.3}, "Ge1": {"Vzz_1e21_V_per_m2": -9.43, "asymmetry": 0.0, "isotope": "73Ge", "quadrupole_coupling_size_MHz": 44.7, "highest_NQR_line_MHz": 7.45}, "Ge2": {"Vzz_1e21_V_per_m2": -5.86, "asymmetry": 0.01, "isotope": "73Ge", "quadrupole_coupling_size_MHz": 27.7, "highest_NQR_line_MHz": 4.62}, "Bi": {"Vzz_1e21_V_per_m2": -44.2, "asymmetry": 0.0, "Vzz_axis": "along c", "isotope": "209Bi", "quadrupole_coupling_size_MHz": 451, "highest_NQR_line_MHz": 75.2}}}, "ground_state": {"method": "r²SCAN", "program": "dft", "energy_above_hull_meV_per_atom": 113, "magnetic_order": "none"}, "notes_on_the_results": {"notes": ["By Löwdin's projections, Bi's p orbital along the axis of Vzz holds 1.18 electrons, and the two across it 0.99 each on average. These counts move charge from anions to cations, so they compare only between sites with like neighbours, and to about 0.03 electron. In our tests an imbalance of under 0.2 electron followed the gradient poorly.", "At La, Rh1, Rh2, Rh3, Ge1 and Ge2, a coarser mesh of k-points may change the gradient by up to a quarter, or by 0.04 × 10²¹ V/m² where it is small."]}, "run_times": {"this_property": ["r²SCAN single point with electric field gradients, 2 runs (10 atoms, 800 eV cutoff): 38 s (968 k-points) and 65 s (1,960 k-points) on 16 vCPUs (AMD EPYC).", "r²SCAN single point (10 atoms, 432 k-points): 84 s on 4 vCPUs (Intel Xeon).", "Together these used 33 vCPU-minutes."]}}